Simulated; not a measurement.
{"formula": "Hf2Ti3Sn", "space_group": "Fmmm", "property": "plasma frequency and Fermi velocity", "method": {"name": "r²SCAN", "program": "The DFT code and BoltzTraP2 26.3.1", "known_error": "In our tests on 28 metals, its plasma frequencies missed the measured ones by 13% in the median and were mostly too high, most of all in the magnets Fe and FeSn, at 1.7 and 2.6 times the measured."}, "notes": ["BoltzTraP2 interpolated the bands from 405 irreducible k-points. The sums over the Fermi surface are at 300 K, without spin–orbit coupling. The plasma frequency is Drude's, unscreened. All electrons are taken to have one mean free path λ, which isn't calculated. Correlations that make electrons heavier are left out.", "These are the figures of the magnetic order that is given, and can change much with that order."], "caution": "The crystal's structure or ground state is in some doubt; see the notes after the results.", "structure": {"cell": {"a": 5.976, "b": 9.617, "c": 16.419}, "sites": [["Hf", "8f", 0.25, 0.25, 0.25], ["Hf", "8g", 0.244, 0, 0], ["Ti", "8i", 0, 0, 0.1604], ["Ti", "16m", 0, 0.2509, 0.0813], ["Sn", "8i", 0, 0, 0.3315]], "relaxed_in": "r²SCAN", "starting_structure": "a calculated one from the Alexandria database"}, "values": {"plasma_frequency_eV": 1.84, "rms_fermi_velocity_1e5_m_per_s": 2.05, "resistivity_times_mean_free_path_1e-16_ohm_m2": 32.7, "lowest_plasma_frequency_eV": 1.57, "highest_plasma_frequency_eV": 2.08, "resistivity_times_mean_free_path_along_best_axis_1e-16_ohm_m2": 28.4, "resistivity_times_mean_free_path_along_worst_axis_1e-16_ohm_m2": 41.7}, "ground_state": {"method": "r²SCAN", "program": "dft", "energy_above_hull_meV_per_atom": 62, "magnetic_order": "antiferromagnetic", "kind_of_order_is_decided_in_this_method": false}, "notes_on_the_results": {"notes": ["The plasma frequency is 2.08 eV along c, 1.84 along b and 1.57 along a, with a root mean square of 1.84. On their own k-mesh, these sums have 0.61 states per eV and atom at the Fermi level.", "The resistivity times λ is 28.4 × 10⁻¹⁶ Ω m² along b, 30.7 along c and 41.7 along a, with a harmonic mean of 32.7.", "The remaining notes are on the crystal's structure and ground state.", "The magnetic order is undecided, since the lowest states are too close to rank with confidence. Only some starts reach its moments, and DFT often gives such a metal moments that the real one lacks, so this one's may not be real."]}, "run_times": {"this_property": ["r²SCAN single point with band energies, 5 runs (12 atoms, 384 k-points, spin-polarised): from 31 s (bands at 66 k-points) to 3.5 min (bands at 405 k-points) on 16 vCPUs, summing to 9.6 min.", "BoltzTraP2, band interpolation and Boltzmann transport, 3 runs (12 atoms, 16 bands): from 6 s (405 irreducible k-points) to 8 s (176 irreducible k-points) on 4 vCPUs (AMD EPYC), summing to 21 s.", "Together these used 2.6 vCPU-hours."]}}